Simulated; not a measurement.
{"formula": "La2MgO4", "space_group": "Cmce", "property": "spin–orbit splittings at the band edges", "method": {"name": "r²SCAN with spin–orbit coupling", "program": "dft", "known_error": "In our tests on 11 semiconductors with no atom heavier than tellurium, r²SCAN's split-off energies were typically 5% under the measured ones (in Carrier and Wei, arXiv:cond-mat/0403409), while its gaps are usually too narrow, and its spin splittings have had only one test against measurement (Sakano et al., arXiv:1205.3005)."}, "notes": ["The bands, and so the gap, were made self-consistent with spin–orbit coupling, with no atom moved.", "The crystal has an inversion, which with time reversal keeps every level twofold, so no band's spins are split.", "Coordinates of k are in the reciprocal axes of the conventional cell.", "The remaining notes are on the crystal's structure and ground state.", "The gap in r²SCAN is typically 20 to 30% too narrow, by our tests."], "structure": {"cell": {"a": 5.51, "b": 12.469, "c": 5.601}, "sites": [["La", "8f", 0, 0.1375, 0.4891], ["Mg", "4a", 0, 0, 0], ["O", "8e", 0.25, 0.4861, 0.25], ["O", "8f", 0, 0.1776, 0.0559]], "relaxed_in": "r²SCAN", "starting_structure": "a calculated one from the Alexandria database"}, "values": {"r²SCAN_gap_without_the_coupling_eV": 3.63, "r²SCAN_gap_with_the_coupling_eV": 3.61, "valence_top_at": "zone-boundary point k = (0, 1, 0)", "conduction_bottom_at": "zone-boundary point k = (0, 1, 0)", "valence_spin_splitting_meV": 0, "valence_spin_splitting_coefficient_α_eV_Å": 0, "conduction_spin_splitting_meV": 0, "conduction_spin_splitting_coefficient_α_eV_Å": 0}, "ground_state": {"method": "r²SCAN", "program": "dft", "energy_above_hull_meV_per_atom": 35, "magnetic_order": "none"}, "notes_on_the_results": {"notes": ["Without the coupling, neither edge is a threefold level that lies clear of the other bands, so no split-off energy is given."]}, "run_times": {"this_property": ["r²SCAN+SOC single point with band energies (14 atoms, 48 k-points, with a search for the band edges over many further k-points): 14 s on 16 vCPUs (AMD EPYC)."]}}